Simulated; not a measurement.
{"material": "A free film of monoclinic (P2₁/c) ZrO2 with (111) faces, 6 layers of cations thick, at its crystal's own lattice, bare, doped with 1 × (1 Sr for Zr and 1 O vacancy) in the cell", "series": ["A free film of ZrO2, 6 layers of cations thick, with 4 in each, at its crystal's own lattice, doped with 1 × (1 Sr for Zr and 1 O vacancy) in the cell. What changes is the phase and its face.", "A free film of a compound in the phase monoclinic (P2₁/c) with (111) faces, 6 layers of cations thick, at its crystal's own lattice, bare, doped with 1 × (1 Sr for the host's cation and 1 O vacancy) in the cell. What changes is the compound.", "A free film of monoclinic (P2₁/c) ZrO2 with (111) faces, 6 layers of cations thick, at its crystal's own lattice, bare, doped with 1 × (a dopant's neutral group) in the cell. What changes is the dopant."], "method": "Plane-wave PAW DFT in VASP 6.6.1, with static nuclei and a 600 eV cutoff, on a neutral periodic film of Zr23SrO47 with 14 Å of vacuum and a dipole correction. It was cut from the crystal's r²SCAN+rVV10 structure (indexed on a cell of 5.130, 5.234 and 5.291 Å at 90.0°, 99.1° and 90.0°), with a face of 7.328 × 7.442 Å at 115.0°. Energies are on a 1×2 k-mesh that is shifted off Γ. Levels are on a 2×2 one with Γ, which can miss a band's edge, and so are HSE06's energies, as differences from r²SCAN+rVV10's. One-shot HSE06 is HSE06's energy and levels on r²SCAN+rVV10's orbitals, without self-consistency. There is no vibrational energy, substrate or electrode. The cell has 24 cation sites, 4 in each layer, so the dopants aren't dilute. At each depth the learned potential PET-MAD, with an electrostatic term of ours, searched their sites and surroundings, from the undoped film's r²SCAN+rVV10 structure. The dopants stay in the named layers of cations, or for an anion beside them, and anything that only balances their charge may lie about a layer further. The middle is only 2 layers under a face's, so it isn't the bulk. It is both central layers, which dopants may share, so the sign of the vacuum's step there can depend on which the search took. r²SCAN+rVV10 relaxed the lowest few, with every atom free and steps from PET-MAD, and the other functionals' values are single points on the lowest that keeps the phase, or failing that the lowest. For the solution energy the undoped film takes up 1 cation of rock-salt SrO and gives off 1 cation of monoclinic ZrO2. By our own mark, a doped film keeps its phase if the bonds of the half of its cations that lie furthest from the dopants are, as vectors, within 0.16 Å of the undoped film's on average.", "known_errors": ["r²SCAN+rVV10's segregation energies, against 4 estimated from annealed surfaces (Y in ZrO2 and Al2O3, Ca in MgO and Mg in Al2O3): 143% off on average (our mark is 50%), and 3 are too large in size; 4 of 4 have the right sign. This missed our marks. Their trends across dopants, and the solution energies, are unchecked.", "The crystals' ionisation energies in HSE06, one-shot or self-consistent, against 9 from photoemission on oxides and GaN: 7% off on average (our mark is 10%), and 3 are too large in size; the changes between them are 71% off (mark 50%), and 24 of 27 go the right way. This missed our marks.", "A search with twice the effort, from another seed, found a lower form, by over 0.05 eV a cell, in 3 of 35 of the dopants' depths that keep their phase. The largest gain was 1.05 eV a cell, or 70% of their mean solution energy.", "In PBEsol, Quantum ESPRESSO's energies for each area differ from VASP's by 1.1% on average, in 82 of our bare films.", "On average over the 319 of our bare ZrO2 films that had both, one-shot HSE06 differs from self-consistent HSE06 by 0.2% in the energy for each area, +0.05 eV (+0.6%) in the ionisation energy and +0.12 eV (+2.4%) in the gap.", "A dopant's own empty level may be further off. One-shot gaps are wider than self-consistent ones by 10% in TiO2, 32% in CeO2, and within 5% of them in our other compounds that had both.", "A doped film often has several nearly tied forms, and which is lowest can change the vacuum's step by 1 eV, or as much as its whole size."], "doubts": ["Some of these results are doubtful; see the notes after them."], "thickness_at_the_crystal's_density_nm": 1.7, "segregation_energy_eV_per_Sr": {"about": "The film's energy with the dopants there, over that with them in its middle.", "in the top layer": {"r²SCAN+rVV10": -2.011, "r²SCAN": -1.947, "PBEsol": -1.822, "LDA": -1.917, "one-shot HSE06": -2.005, "methods_agree_on_the_sign": "yes"}, "in the second layer": {"r²SCAN+rVV10": -1.122, "r²SCAN": -1.146, "PBEsol": -1.093, "LDA": -1.069, "one-shot HSE06": -1.301, "methods_agree_on_the_sign": "yes"}}, "about_the_edges": "Against the vacuum beside each face. The film's own edges are its last filled and first empty levels, wherever in the film they lie.", "the_undoped_film's_own_edges_eV": {"r²SCAN+rVV10": {"top": {"ionisation_energy": 7.12, "electron_affinity": 2.96}, "bottom": {"ionisation_energy": 7.12, "electron_affinity": 2.96}, "gap": 4.16}, "one-shot HSE06": {"top": {"ionisation_energy": 7.86, "electron_affinity": 2.52}, "bottom": {"ionisation_energy": 7.87, "electron_affinity": 2.52}, "gap": 5.35}}, "about_the_sites": "Coordinations are Hoppe's effective ones, with their weighted bond lengths, and charges are Bader's. A vacancy's place is the undoped film's O site that is left over when the others are paired with the doped film's anions. Those often move so that two or more sites share the vacancy, and another of them, a few Å away, could then as well have been given.", "with_the_dopants": {"in the top layer": {"search": "PET-MAD relaxed 573 starts, of which 0 left the phase, and r²SCAN+rVV10 relaxed 3. Of PET-MAD's starts, 1 came from the forms that like dopants or hosts take. The others ended +0.03 and +0.12 eV from this one.", "r²SCAN+rVV10_change_in_the_bonds_far_from_them_A": 0.01, "that_change_in_each_layer_from_the_top_A": [0.47, 0.19, 0.06, 0.02, 0.01, 0.01], "solution_energy_eV_per_Sr": {"r²SCAN+rVV10": -0.634, "r²SCAN": -0.649, "PBEsol": -0.584, "LDA": -0.563, "one-shot HSE06": -0.696, "methods_agree_on_the_sign": "yes"}, "change_from_the_undoped_film_in_the_top's_vacuum_over_the_bottom's_eV": {"r²SCAN+rVV10": -0.34, "r²SCAN": -0.35, "PBEsol": -0.35, "LDA": -0.35}, "the_film's_own_edges_eV": {"r²SCAN+rVV10": {"top": {"ionisation_energy": 6.43, "electron_affinity": 2.53}, "bottom": {"ionisation_energy": 6.78, "electron_affinity": 2.88}, "gap": 3.9}, "one-shot HSE06": {"top": {"ionisation_energy": 7.2, "electron_affinity": 2.09}, "bottom": {"ionisation_energy": 7.54, "electron_affinity": 2.43}, "gap": 5.11}}, "r²SCAN+rVV10_sites": [{"what": "Sr", "depth_under_the_top_layer_A": -0.28, "coordination": 5.0, "bond_A": 2.474, "bader_charge_e": 1.64}, {"what": "O vacancy", "depth_under_the_top_layer_A": -1.03, "distances_to_those_before_A": [1.9]}]}, "in the second layer": {"search": "PET-MAD relaxed 615 starts, of which 0 left the phase, and r²SCAN+rVV10 relaxed 2. Of PET-MAD's starts, 1 came from the forms that like dopants or hosts take. The others ended +0.03 eV from this one.", "r²SCAN+rVV10_change_in_the_bonds_far_from_them_A": 0.05, "that_change_in_each_layer_from_the_top_A": [0.81, 0.45, 0.16, 0.09, 0.04, 0.02], "solution_energy_eV_per_Sr": {"r²SCAN+rVV10": 0.255, "r²SCAN": 0.152, "PBEsol": 0.145, "LDA": 0.285, "one-shot HSE06": 0.007, "methods_agree_on_the_sign": "too close to tell"}, "change_from_the_undoped_film_in_the_top's_vacuum_over_the_bottom's_eV": {"r²SCAN+rVV10": -0.52, "r²SCAN": -0.52, "PBEsol": -0.46, "LDA": -0.47}, "the_film's_own_edges_eV": {"r²SCAN+rVV10": {"top": {"ionisation_energy": 6.59, "electron_affinity": 2.53}, "bottom": {"ionisation_energy": 7.11, "electron_affinity": 3.05}, "gap": 4.06}, "one-shot HSE06": {"top": {"ionisation_energy": 7.33, "electron_affinity": 2.08}, "bottom": {"ionisation_energy": 7.85, "electron_affinity": 2.6}, "gap": 5.25}}, "r²SCAN+rVV10_sites": [{"what": "Sr", "depth_under_the_top_layer_A": 2.71, "coordination": 6.7, "bond_A": 2.521, "bader_charge_e": 1.63}, {"what": "O vacancy", "depth_under_the_top_layer_A": 1.31, "distances_to_those_before_A": [3.57]}]}, "in the middle": {"search": "PET-MAD relaxed 573 starts, of which 17 left the phase, and r²SCAN+rVV10 relaxed 3. Of PET-MAD's starts, 1 came from the forms that like dopants or hosts take. The others ended +0.19 and +0.26 eV from this one.", "r²SCAN+rVV10_change_in_the_bonds_far_from_them_A": 0.05, "that_change_in_each_layer_from_the_top_A": [0.08, 0.15, 0.43, 0.23, 0.05, 0.02], "solution_energy_eV_per_Sr": {"r²SCAN+rVV10": 1.377, "r²SCAN": 1.299, "PBEsol": 1.238, "LDA": 1.355, "one-shot HSE06": 1.308, "methods_agree_on_the_sign": "yes"}, "change_from_the_undoped_film_in_the_top's_vacuum_over_the_bottom's_eV": {"r²SCAN+rVV10": 0.31, "r²SCAN": 0.31, "PBEsol": 0.28, "LDA": 0.28}, "the_film's_own_edges_eV": {"r²SCAN+rVV10": {"top": {"ionisation_energy": 7.09, "electron_affinity": 3.18}, "bottom": {"ionisation_energy": 6.78, "electron_affinity": 2.87}, "gap": 3.91}, "one-shot HSE06": {"top": {"ionisation_energy": 7.84, "electron_affinity": 2.74}, "bottom": {"ionisation_energy": 7.53, "electron_affinity": 2.43}, "gap": 5.1}}, "r²SCAN+rVV10_sites": [{"what": "Sr", "depth_under_the_top_layer_A": 5.83, "coordination": 6.2, "bond_A": 2.453, "bader_charge_e": 1.6}, {"what": "O vacancy", "depth_under_the_top_layer_A": 6.43, "distances_to_those_before_A": [1.67]}]}}, "r²SCAN+rVV10_structure_with_the_dopants_in_the_top_layer": {"cell_A": [[7.328, 0.0, 0.0], [-3.15, 6.743, 0.0], [0.0, 0.0, 30.5]], "fractional_positions": {"O": "0.2205 0.2869 0.7704; 0.6351 0.7005 0.7615; 0.5637 0.1605 0.7521; 0.1765 0.8024 0.7379; 0.8118 0.0133 0.7117; 0.7727 0.5240 0.7018; 0.3736 0.5869 0.6983; 0.3279 0.2302 0.6783; 0.5100 0.9678 0.6650; 0.9818 0.3458 0.6642; 0.9557 0.8489 0.6571; 0.1723 0.6765 0.6215; 0.5752 0.5296 0.6179; 0.1203 0.1664 0.6069; 0.7387 0.2565 0.6022; 0.6987 0.9072 0.5842; 0.3421 0.0061 0.5747; 0.8911 0.6457 0.5685; 0.2973 0.5029 0.5625; 0.5287 0.3316 0.5280; 0.9332 0.1860 0.5227; 0.4818 0.8275 0.5149; 0.1279 0.9277 0.5065; 0.0531 0.5637 0.4904; 0.7051 0.6666 0.4831; 0.2529 0.3155 0.4745; 0.6564 0.1617 0.4690; 0.8926 0.9926 0.4352; 0.2951 0.8400 0.4299; 0.8423 0.4851 0.4204; 0.4937 0.5895 0.4129; 0.4187 0.2285 0.3973; 0.0693 0.3281 0.3888; 0.6154 0.9704 0.3823; 0.0197 0.8208 0.3761; 0.2511 0.6547 0.3413; 0.6580 0.5101 0.3352; 0.2068 0.1460 0.3279; 0.8452 0.2419 0.3213; 0.8005 0.8882 0.3037; 0.4353 0.9882 0.2993; 0.9720 0.6103 0.2837; 0.3737 0.4813 0.2824; 0.5982 0.3074 0.2465; 0.0255 0.1842 0.2406; 0.5782 0.8059 0.2382; 0.2211 0.9062 0.2296", "Sr": "0.9545 0.3499 0.7437", "Zr": "0.4563 0.3783 0.7372; 0.4884 0.8773 0.7305; 0.9035 0.7990 0.7263; 0.8155 0.0607 0.6421; 0.2606 0.9893 0.6393; 0.2857 0.4588 0.6392; 0.8498 0.5262 0.6345; 0.6165 0.6452 0.5517; 0.1771 0.7118 0.5473; 0.6466 0.1176 0.5425; 0.2074 0.1903 0.5397; 0.9766 0.3055 0.4564; 0.5405 0.3772 0.4547; 0.0067 0.7764 0.4493; 0.5707 0.8469 0.4473; 0.3416 0.9675 0.3653; 0.9010 0.0331 0.3614; 0.3664 0.4384 0.3558; 0.9334 0.5079 0.3520; 0.6907 0.6125 0.2711; 0.2830 0.7226 0.2688; 0.7492 0.0998 0.2624; 0.2845 0.1589 0.2606"}}, "notes_on_the_results": {"doubts": ["With the host's own atoms put back, the film with the dopants in the second layer relaxes in PET-MAD to 0.48 eV over the undoped film, so its values probably include a lasting rearrangement of the host."]}, "run_times": ["a crystal's r²SCAN+rVV10 relaxation in VASP, with steps from PET-MAD (12 atoms): 274 s on 16 vCPUs (AMD EPYC).", "a search of the faces with the learned potential PET-MAD, 2 runs (72 atoms): 223 to 258 s each on 16 vCPUs (AMD EPYC, Intel Xeon).", "a film's r²SCAN+rVV10 relaxation in VASP, with steps from PET-MAD, 9 runs (71 to 72 atoms): 706 to 1,508 s each on 16 vCPUs (AMD EPYC, Intel Xeon).", "a search of the dopants' sites with the learned potential PET-MAD, 12 runs (71 atoms): 204 to 477 s each on 32 vCPUs (AMD EPYC, Intel Xeon).", "a search of the dopants' sites with the learned potential PET-MAD, 3 runs (71 atoms): 21 to 34 s each on 8 vCPUs (AMD EPYC).", "a film's single points in VASP, in r²SCAN+rVV10, r²SCAN, PBEsol and the LDA, with Bader's charges by critic2, 4 runs (71 to 72 atoms): 1,786 to 2,154 s each on 16 vCPUs (AMD EPYC, Intel Xeon).", "a film's one-shot HSE06 single point in VASP, after one in r²SCAN+rVV10, 4 runs (71 to 72 atoms): 1,140 to 1,769 s each on 32 vCPUs (AMD EPYC, Intel Xeon).", "a crystal's single points in VASP, in r²SCAN+rVV10, r²SCAN, PBEsol and the LDA, with Bader's charges by critic2, 2 runs (2 to 12 atoms): 99 to 274 s each on 8 vCPUs (AMD EPYC).", "a crystal's one-shot HSE06 single point in VASP, after one in r²SCAN+rVV10, 3 runs (2 to 12 atoms): 41 to 197 s each on 8 vCPUs (AMD EPYC, Intel Xeon).", "a crystal's r²SCAN+rVV10 relaxation in VASP, with steps from PET-MAD (2 atoms): 77 s on 8 vCPUs (AMD EPYC).", "a crystal's single points in VASP, in r²SCAN+rVV10, r²SCAN, PBEsol and the LDA, with Bader's charges by critic2 (12 atoms): 179 s on 16 vCPUs (AMD EPYC)."]}